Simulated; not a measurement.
{"formula": "Ba2InTeO6", "space_group": "Fm-3m", "property": "relaxed structure and formation energy", "method": {"name": "r²SCAN", "program": "dft", "known_error": "On oxides and halides in our tests, it missed measured formation enthalpies by 0.07 eV per atom and volumes by 1% on average. Its competing phases and elements may have used any of our builds. Put on one zero, their energies agreed within 0.13 meV per atom in nine of ten, but about one magnetic run in fifty ended in another state."}, "notes": ["A learned potential took the relaxation's first steps, and DFT finished it. No distortion of lower symmetry was looked for, except any that an order of spins or orbitals brings, so the crystal may be unstable against one.", "The values with spin–orbit coupling rest on a further run, with no atom moved. All the others leave it out.", "The hull is built from a list of measured and predicted phases of these elements, in the same method. Most of those were relaxed by a learned potential and then loosely by DFT, which in a few left the potential's cell as it was.", "The states at the Fermi level are averaged over about 0.1 eV.", "The formation energy is relative to bcc Ba, tetragonal In, trigonal Te and O₂ molecules.", "Our list of phases has no other structure of this formula, so none was compared."], "caution": "Some of these results are doubtful; see the notes after them.", "values": {"formation_energy_eV_per_atom": -2.177, "energy_above_hull_meV_per_atom": 61, "cohesive_energy_eV_per_atom": 4.76, "band_gap_eV": 0.0, "states_at_fermi_level_per_eV_per_atom": 0.1, "unenhanced_sommerfeld_coefficient_mJ_per_K2_per_mol_of_atoms": 0.24, "density_g_per_cm3": 6.85, "volume_Å3_per_atom": 14.86, "magnetic_order": "none", "formation_energy_with_spin_orbit_eV_per_atom": -2.169, "band_gap_with_spin_orbit_eV": 0.0, "states_at_fermi_level_with_spin_orbit_per_eV_per_atom": 0.1, "dimensions_of_bonding": 3, "is_polar": false, "nearest_neighbours_Å": {"Te–O": 2.03, "In–O": 2.17, "Ba–O": 2.97}, "neighbours": {"Ba": "12 O at 2.97 Å [BaO₁₂ cuboctahedron]", "In": "6 O at 2.17 Å [InO₆ octahedron]", "Te": "6 O at 2.03 Å [TeO₆ octahedron]", "O": "1 Te at 2.03 Å, 1 In at 2.17 Å (Te–O–In 180°) and 4 Ba at 2.97 Å"}, "shortest_distances_of_other_pairs_Å": {"Ba–In": 3.64}, "lowest_mixture_of_other_formulas": [{"formula": "Ba3In2TeO9", "space_group": "Immm", "share_of_atoms": 0.75, "formation_energy_eV_per_atom": -2.285, "structure_is_by_analogy": true}, {"formula": "BaTeO3", "space_group": "P2_1/m", "share_of_atoms": 0.25, "formation_energy_eV_per_atom": -2.097, "structure_is_from": "the Materials Project"}], "energy_above_that_mixture_meV_per_atom": 61}, "structure": {"cell": {"a": 8.408}, "sites": [["Ba", "8c", 0.25, 0.25, 0.25], ["In", "4a", 0, 0, 0], ["Te", "4b", 0.5, 0.5, 0.5], ["O", "24e", 0.2587, 0, 0]], "relaxed_in": "r²SCAN", "before_relaxation": {"source": "a calculated one from the Open Quantum Materials Database", "space_group": "Fm-3m", "cell": {"a": 8.414}, "sites": [["Ba", "8c", 0.25, 0.25, 0.25], ["In", "4a", 0, 0, 0], ["Te", "4b", 0.5, 0.5, 0.5], ["O", "24e", 0.258, 0, 0]]}}, "notes_on_the_results": {"notes": ["Through its 12 O, Ba shares faces with 6 Ba, 4 In and 4 Te, and corners with 12 Ba. Through its 6 O, In shares faces with 8 Ba, and corners with 6 Te. Through its 6 O, Te shares faces with 8 Ba, and corners with 6 In.", "No moments survive from a start with parallel spins.", "By the formula's charges, its Te has a partly filled s shell, so in the real crystal those ions may split into two valences and open a gap. In our tests BaBiO₃, SrBiO₃ and BiO₂ were metals with one Bi site, but had gaps in lower forms with two."]}, "run_times": {"relaxation_and_ground_state": ["The learned potential PET-MAD, first guess at the structure, which DFT may not use (10 atoms): 11 s on 4 vCPUs (AMD EPYC).", "r²SCAN single point, 4 runs (10 atoms): from 5 s (6×6×6 k-mesh, light settings) to 12 s (9×9×9 k-mesh) on 4 vCPUs (AMD EPYC), summing to 32 s.", "r²SCAN relaxation (10 atoms, 7×7×7 k-mesh, 5 steps): 15 s on 4 vCPUs (AMD EPYC).", "r²SCAN single point with band energies (10 atoms, 7×7×7 k-mesh, bands at 68 k-points): 10 s on 4 vCPUs (AMD EPYC).", "r²SCAN single point with density of states (10 atoms, 5×5×5 k-mesh, 10×10×10 k-mesh for the density of states): 9 s on 4 vCPUs (AMD EPYC).", "r²SCAN+SOC single point with density of states (10 atoms, 5×5×5 k-mesh, 10×10×10 k-mesh for the density of states): 11 s on 16 vCPUs (AMD EPYC).", "Together these used 8.1 vCPU-minutes."]}}